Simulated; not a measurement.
{"formula": "Rb2TeBr6", "space_group": "Fm-3m", "property": "Bader charges", "method": {"name": "r²SCAN+rVV10, with Bader's analysis of the density", "program": "our DFT code", "known_error": "In our tests on over 100 crystals, our DFT code's and VASP's mean charges of an element differed by 0.01 e in the median, and by about 0.3 e at most, in perchlorates, where our DFT code's match a calculation with all the electrons."}, "notes": ["A Bader charge is not an oxidation state: in a salt it's usually smaller, and in an alloy it also counts how the atoms share the space.", "Our own script averages the atoms' charges, and gives any maximum of the density on a bond between two like atoms of a non-metal or metalloid to those atoms.", "The values leave out spin–orbit coupling.", "The remaining notes are on the crystal's structure and ground state.", "The gap of a halide in r²SCAN+rVV10 is typically 25 to 35% too narrow, by our tests."], "structure": {"cell": {"a": 10.701}, "sites": [["Rb", "8c", 0.25, 0.25, 0.25], ["Te", "4a", 0, 0, 0], ["Br", "24e", 0.2528, 0, 0]], "relaxed_in": "r²SCAN+rVV10", "starting_structure": "a calculated one from the Materials Project"}, "values": {"mean_charges_e": {"Rb": 0.88, "Te": 1.42, "Br": -0.53}, "mean_basin_volumes_Å3": {"Rb": 29.9, "Te": 19.1, "Br": 37.9}}, "ground_state": {"method": "r²SCAN+rVV10", "program": "our DFT code", "energy_above_hull_meV_per_atom": 0, "magnetic_order": "none"}, "run_times": {"this_property": ["Our DFT code, r²SCAN+rVV10 single point with Bader charges (9 atoms, 5×5×5 k-mesh): 14 s on 4 vCPUs (AMD EPYC)."]}}